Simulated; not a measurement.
{"formula": "Zr2ZnSi2", "space_group": "C2/m", "property": "relaxed structure and formation energy", "method": {"name": "r²SCAN", "program": "dft", "known_error": "On alloys and other crystals with few anions or none in our tests, it missed measured formation enthalpies by 0.05 eV per atom and volumes by 1.5% on average. Its competing phases and elements may have used any of our builds. Put on one zero, their energies agreed within 0.13 meV per atom in nine of ten, but about one magnetic run in fifty ended in another state."}, "notes": ["A learned potential took the relaxation's first steps, and DFT finished it. No distortion of lower symmetry was looked for, except any that an order of spins or orbitals brings, so the crystal may be unstable against one.", "The hull is built from a list of measured and predicted phases of these elements, in the same method. Most of those were relaxed by a learned potential and then loosely by DFT, which in a few left the potential's cell as it was.", "In our tests the cohesive energies of 22 transition metals missed by 0.4 eV per atom on average, and a compound carries its elements' errors in proportion.", "The states at the Fermi level are averaged over about 0.1 eV.", "A label such as Zr1 counts that element's sites, in the structure's order.", "The formation energy is relative to ω-Zr (lower in r²SCAN than its usual form), hcp Zn and diamond Si.", "Our list of phases has no other structure of this formula, so none was compared."], "values": {"formation_energy_eV_per_atom": -0.738, "energy_above_hull_meV_per_atom": 47, "cohesive_energy_eV_per_atom": 5.18, "band_gap_eV": 0.0, "states_at_fermi_level_per_eV_per_atom": 0.25, "unenhanced_sommerfeld_coefficient_mJ_per_K2_per_mol_of_atoms": 0.58, "density_g_per_cm3": 5.98, "volume_Å3_per_atom": 16.87, "magnetic_order": "none", "dimensions_of_bonding": 3, "is_polar": false, "nearest_neighbours_Å": {"Si–Si": 2.39, "Zn–Si": 2.41, "Zr–Si": 2.75}, "neighbours": {"Zr1": "6 Si (2 at 2.78, 2 at 2.80 and 2 at 2.87 Å), 3 Zn (2 at 2.90 and 1 at 2.92 Å) and 5 Zr at 3.32 to 3.68 Å [1 more Zn at 3.34 Å]", "Zr2": "6 Si at 2.75 to 2.99 Å, 2 Zn at 2.89 Å and 7 Zr at 3.38 to 3.68 Å", "Zn": "4 Si (2 at 2.41, 1 at 2.47 and 1 at 2.57 Å) and 5 Zr (2 at 2.89, 2 at 2.90 and 1 at 2.92 Å)", "Si1": "3 Zn (2 at 2.41 and 1 at 2.57 Å), 1 Si at 2.46 Å and 5 Zr (2 at 2.80, 1 at 2.86 and 2 at 2.87 Å)", "Si2": "1 Si at 2.39 Å, 1 Zn at 2.47 Å and 7 Zr at 2.75 to 2.99 Å"}, "shortest_distances_of_other_pairs_Å": {"Zn–Zn": 3.44}, "lowest_mixture_of_other_formulas": [{"formula": "ZrSi", "space_group": "Cmcm", "share_of_atoms": 0.733, "formation_energy_eV_per_atom": -0.98, "structure_is_from": "the Materials Project"}, {"formula": "ZrZn12", "space_group": "I4/mmm", "share_of_atoms": 0.217, "formation_energy_eV_per_atom": -0.151, "structure_is_from": "Alexandria"}, {"formula": "ZrSi2", "space_group": "Cmcm", "share_of_atoms": 0.05, "formation_energy_eV_per_atom": -0.658, "structure_is_from": "the Materials Project"}], "energy_above_that_mixture_meV_per_atom": 47}, "structure": {"cell": {"a": 10.143, "b": 3.874, "c": 9.598, "beta": 116.54}, "sites": [["Zr", "4i", 0.0112, 0, 0.178], ["Zr", "4i", 0.1928, 0, 0.6065], ["Zn", "4i", 0.292, 0, 0.1626], ["Si", "4i", 0.3643, 0, 0.9374], ["Si", "4i", 0.467, 0, 0.6048]], "relaxed_in": "r²SCAN", "before_relaxation": {"source": "a calculated one from the Alexandria database", "space_group": "C2/m", "cell": {"a": 10.207, "b": 3.888, "c": 9.629, "beta": 116.44}, "sites": [["Zr", "4i", 0.0119, 0, 0.1786], ["Zr", "4i", 0.1923, 0, 0.6061], ["Zn", "4i", 0.2926, 0, 0.1626], ["Si", "4i", 0.3649, 0, 0.9375], ["Si", "4i", 0.4655, 0, 0.6041]]}}, "notes_on_the_results": {"notes": ["No lower state came from starting with parallel spins.", "It has no gap, as the valence and conduction bands overlap, by at least 0.30 eV."]}, "run_times": {"relaxation_and_ground_state": ["The learned potential PET-MAD, first guess at the structure, which DFT may not use (10 atoms): 16 s on 4 vCPUs (AMD EPYC).", "r²SCAN single point, 2 runs (10 atoms): 13 s (64 k-points, spin-polarised) and 13 s (240 k-points, light settings) on 4 vCPUs (AMD EPYC).", "r²SCAN single point, 3 runs (10 atoms): from 9 s (240 k-points, spin-polarised, light settings) to 12 s (540 k-points) on 16 vCPUs (AMD EPYC), summing to 31 s.", "r²SCAN relaxation (10 atoms, 240 k-points, 5 steps): 14 s on 16 vCPUs (AMD EPYC).", "r²SCAN single point with band energies, 4 runs (10 atoms, 288 k-points): from 8 s (bands at 45 k-points) to 21 s (bands at 1,236 k-points) on 16 vCPUs (AMD EPYC), summing to 54 s.", "Together these used 29 vCPU-minutes."]}}